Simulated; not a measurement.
{"formula": "SrZn2InGe", "space_group": "I4mm", "property": "orbital make-up of the electronic states", "method": {"name": "r²SCAN, with Löwdin's projections of the states", "program": "our DFT code", "known_error": "In our tests on 61 crystals, our DFT code and VASP agreed within 0.05 eV on a centre and 1 point on a share nine times in ten, but another choice of orbitals often changes a share by 10 to 60% of itself, and typically moves a centre by 0.1 eV, or by 0.3 for an early metal's d and 0.7 for a metal's p."}, "notes": ["Our DFT code projects the states on free atoms' orbitals, made orthogonal by Löwdin's method, and our own script averages over energy, so counts and shares are approximate.", "A shell's centre is the mean energy of the middle 80% of its filled states, over all its element's atoms, and its marks are the means around their 10% and 90% points. Its count includes its share of the bonds, so a formally empty shell has one too.", "In our tests against measurement (in arXiv:1505.05245 and arXiv:2007.11150), r²SCAN put the d states of Zn and Cd 1.6 to 3.2 eV too high.", "Energies are from the Fermi level, and states are counted down to −17 eV. A shell may have gaps between its marks, so its centre is a mean and needn't be a level. Weight in a distant band can pull a mark far out, and the centre too.", "Densities of states are of both spins, and are converged to about 5%, except beside narrow peaks and in dips. Those at the Fermi level are averaged over about 0.1 eV, so beside a steep edge they take in its tail.", "The rest of the states lies in shells that aren't named, such as most elements' outer s, or in no orbital, as between the atoms. Most metals' empty p shells aren't projected on, so their neighbours' counts and shares take in part of that weight.", "The empty d shell of Sr is projected on for the shares, and not for the counts.", "The d shell of Sr is wide enough to take in part of the neighbours' states, so its weight at the Fermi level can be too high.", "These states are calculated without spin–orbit coupling, which would split In 5p."], "values": {"filled_shells": {"Zn 3d": {"electrons_per_atom": 10.0, "centre_eV": -7.72, "lower_mark_eV": -8.0, "upper_mark_eV": -7.5}, "In 5s": {"electrons_per_atom": 1.5, "centre_eV": -6.06, "lower_mark_eV": -8.8, "upper_mark_eV": -2.4}, "In 5p": {"electrons_per_atom": 3.1, "centre_eV": -2.65, "lower_mark_eV": -7.0, "upper_mark_eV": -0.6}, "Ge 4s": {"electrons_per_atom": 1.6, "centre_eV": -8.82, "lower_mark_eV": -10.3, "upper_mark_eV": -3.7}, "Ge 4p": {"electrons_per_atom": 3.9, "centre_eV": -2.89, "lower_mark_eV": -6.1, "upper_mark_eV": -1.0}}, "states_at_the_fermi_level_per_eV_per_atom": 0.22, "mean_states_per_eV_per_atom_in_ranges_from_the_fermi_level": {"−1.5 to 0 eV": 0.31, "−0.3 to 0 eV": 0.23, "0 to 0.3 eV": 0.2, "0 to 1.5 eV": 0.32}, "shares_at_the_fermi_level_percent": {"In 5p": 33, "Sr 4d": 25, "Ge 4p": 16, "In 5s": 2, "Ge 4s": 2, "Zn 3d": 1, "the rest": 20}, "states_at_the_fermi_level_per_eV_per_atom_of_its_element": {"Sr 4d": 0.27, "Zn 3d": 0.008, "In 5s": 0.024, "In 5p": 0.36, "Ge 4s": 0.02, "Ge 4p": 0.18}}, "structure": {"cell": {"a": 4.4, "c": 11.398}, "sites": [["Sr", "2a", 0, 0, 0], ["Zn", "4b", 0, 0.5, 0.2343], ["In", "2a", 0, 0, 0.3722], ["Ge", "2a", 0, 0, 0.6106]], "relaxed_in": "r²SCAN", "starting_structure": "a calculated one from the Open Quantum Materials Database"}, "ground_state": {"method": "r²SCAN", "program": "our DFT code", "energy_above_hull_meV_per_atom": 32, "magnetic_order": "none"}, "notes_on_the_results": {"notes": ["Within 1.5 eV of the Fermi level the density of states, per eV and atom and averaged over about 0.1 eV, is highest (0.52) at +1.15 eV. Within 1.5 eV of the Fermi level it is lowest (0.18) at +0.30 eV."]}, "run_times": {"this_property": ["Our DFT code, r²SCAN single point with density of states, 2 runs (5 atoms, 9×9×9 k-mesh, 16×16×16 k-mesh for the density of states): 72 s each on 4 vCPUs (Intel Xeon).", "Of these, the runs added for the analysis of the shells (methods run: r²SCAN) used 4.8 vCPU-minutes.", "Of these, the runs added for the analysis of the Fermi level (methods run: r²SCAN) used 4.8 vCPU-minutes.", "A calculation may also rest on runs that weren't added for it."]}}